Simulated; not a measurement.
{"formula": "Au5In2Ge2", "space_group": "C2/m", "property": "plasma frequency and Fermi velocity", "method": {"name": "r²SCAN", "program": "The DFT code and BoltzTraP2 26.3.1", "known_error": "In our tests on 28 metals, its plasma frequencies missed the measured ones by 13% in the median and were mostly too high, most of all in the magnets Fe and FeSn, at 1.7 and 2.6 times the measured."}, "notes": ["BoltzTraP2 interpolated the bands from 2240 irreducible k-points. The sums over the Fermi surface are at 300 K, without spin–orbit coupling. The plasma frequency is Drude's, unscreened. All electrons are taken to have one mean free path λ, which isn't calculated. Correlations that make electrons heavier are left out."], "structure": {"cell": {"a": 13.338, "b": 4.171, "c": 8.378, "beta": 124.82}, "sites": [["Au", "2a", 0, 0, 0], ["Au", "4i", 0.0852, 0, 0.7504], ["Au", "4i", 0.3953, 0, 0.6913], ["In", "4i", 0.3393, 0, 0.9767], ["Ge", "4i", 0.1575, 0, 0.5254]], "relaxed_in": "r²SCAN", "starting_structure": "a calculated one from the Alexandria database"}, "values": {"plasma_frequency_eV": 5.44, "rms_fermi_velocity_1e5_m_per_s": 8.36, "resistivity_times_mean_free_path_1e-16_ohm_m2": 14.9, "lowest_plasma_frequency_eV": 4.76, "highest_plasma_frequency_eV": 6.12, "resistivity_times_mean_free_path_along_best_axis_1e-16_ohm_m2": 11.9, "resistivity_times_mean_free_path_along_worst_axis_1e-16_ohm_m2": 18.5}, "ground_state": {"method": "r²SCAN", "program": "dft", "energy_above_hull_meV_per_atom": 80, "magnetic_order": "none"}, "notes_on_the_results": {"notes": ["The plasma frequency is 6.12 eV at 11° from the normal to the bc plane, 5.34 along b and 4.76 at 11° from c, with a root mean square of 5.44. On their own k-mesh, these sums have 0.34 states per eV and atom at the Fermi level.", "The resistivity times λ is 11.9 × 10⁻¹⁶ Ω m² at 9° from the normal to the bc plane, 15.9 along b and 18.5 at 9° from c, with a harmonic mean of 14.9."]}, "run_times": {"this_property": ["r²SCAN single point with band energies, 8 runs (9 atoms, 240 k-points): from 11 s (bands at 119 k-points) to 41 s (bands at 1,120 k-points) on 16 vCPUs (AMD EPYC), summing to 3.5 min.", "BoltzTraP2, band interpolation and Boltzmann transport, 4 runs (9 atoms, 6 bands): from 12 s (119 irreducible k-points) to 32 s (2,240 irreducible k-points) on 4 vCPUs (Intel Xeon), summing to 68 s.", "Together these used 61 vCPU-minutes."]}}